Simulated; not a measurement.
{"formula": "CaScRh", "space_group": "P4/nmm", "property": "orbital make-up of the electronic states", "method": {"name": "r²SCAN, with Löwdin's projections of the states", "program": "our DFT code", "known_error": "In our tests on 61 crystals, our DFT code and VASP agreed within 0.05 eV on a centre and 1 point on a share nine times in ten, but another choice of orbitals often changes a share by 10 to 60% of itself, and typically moves a centre by 0.1 eV, or by 0.3 for an early metal's d and 0.7 for a metal's p."}, "notes": ["Our DFT code projects the states on free atoms' orbitals, made orthogonal by Löwdin's method, and our own script averages over energy, so counts and shares are approximate.", "A shell's centre is the mean energy of the middle 80% of its filled states, over all its element's atoms, and its marks are the means around their 10% and 90% points. Its count includes its share of the bonds, so a formally empty shell has one too.", "Energies are from the Fermi level, and states are counted down to −12 eV, or −17 for Sc 3d. A shell may have gaps between its marks, so its centre is a mean and needn't be a level. Weight in a distant band can pull a mark far out, and the centre too.", "Densities of states are of both spins, and are converged to about 5%, except beside narrow peaks and in dips. Those at the Fermi level are averaged over about 0.1 eV, so beside a steep edge they take in its tail.", "The rest of the states lies in shells that aren't named, such as most elements' outer s, or in no orbital, as between the atoms. Most metals' empty p shells aren't projected on, so their neighbours' counts and shares take in part of that weight.", "The empty d shell of Ca is projected on for the shares, and not for the counts.", "The d shells of Ca and Sc are wide enough to take in part of the neighbours' states, so their weight in the filled states and at the Fermi level can be too high."], "structure": {"origin_choice": 2, "cell": {"a": 4.387, "c": 7.37}, "sites": [["Ca", "2c", 0.25, 0.25, 0.3627], ["Sc", "2a", 0.75, 0.25, 0], ["Rh", "2c", 0.25, 0.25, 0.7926]], "relaxed_in": "r²SCAN", "starting_structure": "a calculated one from the Alexandria database"}, "values": {"filled_shells": {"Sc 3d": {"electrons_per_atom": 1.8, "centre_eV": -2.17, "lower_mark_eV": -3.1, "upper_mark_eV": -0.6}, "Rh 4d": {"electrons_per_atom": 8.7, "centre_eV": -2.51, "lower_mark_eV": -3.1, "upper_mark_eV": -2.0}}, "states_at_the_fermi_level_per_eV_per_atom": 0.45, "mean_states_per_eV_per_atom_in_ranges_from_the_fermi_level": {"−1.5 to 0 eV": 0.42, "−0.3 to 0 eV": 0.27, "0 to 0.3 eV": 0.73, "0 to 1.5 eV": 0.85}, "shares_at_the_fermi_level_percent": {"Sc 3d": 33, "Ca 3d": 17, "Rh 4d": 16, "the rest": 34}, "states_at_the_fermi_level_per_eV_per_atom_of_its_element": {"Ca 3d": 0.24, "Sc 3d": 0.44, "Rh 4d": 0.21}}, "ground_state": {"method": "r²SCAN", "program": "our DFT code", "energy_above_hull_meV_per_atom": 115, "magnetic_order": "none"}, "notes_on_the_results": {"notes": ["Within 1.5 eV of the Fermi level the density of states, per eV and atom and averaged over about 0.1 eV, is highest (1.42) at +0.55 eV. It stays above half of that from +0.08 to +1.08 eV. Within 1.5 eV of the Fermi level it is lowest (0.15) at the lower end of that range."]}, "run_times": {"this_property": ["Our DFT code, r²SCAN single point with density of states, 2 runs (6 atoms, 320 k-points, 2,025-point k-mesh for the density of states): 24 to 27 s each on 4 vCPUs (AMD EPYC).", "Of these, the runs added for the analysis of the shells (methods run: r²SCAN) used 1.8 vCPU-minutes.", "Of these, the runs added for the analysis of the Fermi level (methods run: r²SCAN) used 96 vCPU-seconds.", "A calculation may also rest on runs that weren't added for it."]}}